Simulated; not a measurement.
{"formula": "TaNiVS4", "space_group": "Imma", "property": "Bader charges", "method": {"name": "r²SCAN, with Bader's analysis of the density", "program": "our DFT code", "known_error": "In our tests on over 100 crystals, our DFT code's and VASP's mean charges of an element differed by 0.01 e in the median, and by about 0.3 e at most, in perchlorates, where our DFT code's match a calculation with all the electrons."}, "notes": ["A Bader charge is not an oxidation state: in a salt it's usually smaller, and in an alloy it also counts how the atoms share the space.", "Our own script averages the atoms' charges, and gives any maximum of the density on a bond between two like atoms of a non-metal or metalloid to those atoms.", "Electrons between the atoms, as in an electride, count as an atom's unless the density has a maximum there.", "The values leave out spin–orbit coupling.", "The remaining notes are on the crystal's structure and ground state.", "Without a U, r²SCAN can turn an insulating sulfide or selenide with moments into a metal, as r²SCAN did GaV₄S₈ in our tests, though most such metals had no gap in HSE06 either.", "r²SCAN can give a metal moments that are too large, or that the real one lacks, and can choose the wrong order."], "values": {"mean_charges_e": {"Ni": 0.58, "Ta": 2.04, "V": 1.44, "S": -1.01}, "mean_basin_volumes_Å3": {"Ni": 12.7, "Ta": 12.4, "V": 9.8, "S": 21.5}}, "structure": {"cell": {"a": 6.981, "b": 7.204, "c": 9.62}, "sites": [["Ni", "4e", 0, 0.25, 0.6234], ["Ta", "4c", 0.25, 0.25, 0.25], ["V", "4a", 0, 0, 0], ["S", "8h", 0, -0.0059, 0.7461], ["S", "8i", 0.2359, 0.25, 0.9963]], "relaxed_in": "r²SCAN", "starting_structure": "a calculated one from the Alexandria database"}, "ground_state": {"method": "r²SCAN", "program": "our DFT code", "energy_above_hull_meV_per_atom": 56, "magnetic_order": "ferrimagnetic"}, "run_times": {"this_property": ["Our DFT code, r²SCAN single point with Bader charges (14 atoms, 7×7×7 k-mesh, spin-polarised): 27 s on 16 vCPUs (AMD EPYC)."]}}